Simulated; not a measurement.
{"formula": "Mg2TiO4", "space_group": "Fd-3m", "property": "point defect", "of": {"defect": "interstitial Ti"}, "method": {"name": "HSE06 supercell at one k-point, with the atoms held where r²SCAN left them after a search in PBEsol, and corrected for its size", "program": "VASP 6.6.1, with our DFT code for the band gap and the permittivities, and pydefect 0.10.1 for the correction"}, "notes": ["Where Ti has a partly filled d or f shell, its levels are less sure, since its structures and spins come from semilocal functionals, and a hybrid too can misplace such a shell.", "Each charge's spin was chosen at a k-point that splits degenerate levels, and in PBEsol unless another came close there, so a higher one may be the true one. Only its likeliest places were calculated, so a lower one may have been missed. Only the nearest neighbours are listed, so longer bonds may be left out.", "The remaining notes are on the crystal's structure and ground state.", "In a wide-gap oxide of Ti, V, Nb, Ta, Mo or W, the gap in r²SCAN is typically 0 to 15% below the measured edge of absorption, by our tests."], "caution": "Some of these results are doubtful; see the notes after them.", "structure": {"origin_choice": 2, "cell": {"a": 8.378}, "sites": [["Mg", "16c", 0, 0, 0], ["Ti", "8b", 0.375, 0.375, 0.375], ["O", "32e", 0.2482, 0.2482, 0.2482]], "relaxed_in": "r²SCAN", "starting_structure": "a calculated one from the Open Quantum Materials Database"}, "values": {"host_band_gap_eV": 6.3, "stable_charges": null, "transition_levels": [{"charges": "+4/+3", "above_valence_band_eV": 2.87, "below_conduction_band_eV": 3.43}, {"charges": "+3/+2", "above_valence_band_eV": 2.93, "below_conduction_band_eV": 3.37}, {"charges": "+2/+1", "above_valence_band_eV": 4.57, "below_conduction_band_eV": 1.73}, {"charges": "+1/-1", "above_valence_band_eV": null, "below_conduction_band_eV": null}]}, "ground_state": {"method": "r²SCAN", "program": "our DFT code", "energy_above_hull_meV_per_atom": 0, "magnetic_order": "none"}, "notes_on_the_results": {"notes": ["Charges from +5 to −2 were calculated, in a supercell of 84 atoms whose images lie 10.3 Å apart. There, at one mean-value k-point, away from Γ, VASP relaxed 22 defect structures with PBEsol, and then, with r²SCAN, the best at each charge that the defect held. A relaxation stops, often at its first step in the second functional, once it is predicted to gain under 4 meV more in the first or 8 meV in the second, and that gain is counted. One that runs out of steps may have up to 50 meV left. The size correction (after Kumagai and Oba) uses a static permittivity of 9.6.", "VASP then ran HSE06 on six of the defect's structures and on the perfect cell, with the atoms held. Those are the states that were stable in r²SCAN or might become so, with any other spin that lay lowest in PBEsol but that neither of the two could hold, and the hybrid hasn't tested any other charge. The valence-band top is the perfect cell's highest level, moved by r²SCAN's step from its k-point to the true top, and the gap of 6.3 eV is HSE06's by our DFT code.", "At a charge of 0 it was run only without spin, between two states that have spin. So a lower state there may have been missed, and the level that skips it isn't settled.", "As the Fermi level rises through the gap, the defect's charge seems to go from +4 to +3, then +2, then +1, then −1. (+4/+3) lies 2.87 eV above the valence-band top and 3.43 eV below the conduction-band bottom. (+3/+2) lies 2.93 eV above the valence-band top and 3.37 eV below the conduction-band bottom. (+2/+1) lies 4.57 eV above the valence-band top and 1.73 eV below the conduction-band bottom. (+1/−1) isn't settled, and came out 4.83 eV above the valence-band top and 1.47 eV below the conduction-band bottom. It takes more than one electron at once (negative U), and there the charge 0 lies 0.69 eV higher.", "Counting from the valence-band top, the study from r²SCAN's energies, in the same gap, has (+4/+3) at 2.75 eV; (+3/+2) at 3.06 eV; (+2/+1) at 4.46 eV; (+1/−1) at 5.13 eV.", "At a charge of +4, it has 4 O at 1.79 to 2.01 Å, and 2 Ti atoms have moved 1.3 Å away from it. At a charge of +3, with one unpaired electron and 87% of the atoms' spin on three Ti, it has 6 O at 1.84 to 2.23 Å, and 2 Ti atoms have moved 1.3 Å away from it. At a charge of +2, it has 3 O at 1.81 to 1.98 Å, and one Ti atom has moved 1.4 Å away from it. At a charge of +1, with one unpaired electron and 64% of the atoms' spin on one Ti, it has 4 O at 1.86 to 2.27 Å, and one Ti atom has moved 1.4 Å away from it. At a charge of −1, with one unpaired electron and 92% of the atoms' spin on three Ti, it has 6 O at 1.93 to 2.31 Å and 1 Ti at 2.35 Å, and one Ti atom has moved 1.4 Å away from it.", "At a charge of +1, HSE06 leaves a force of 0.8 eV/Å, net of any in the perfect cell, on an atom, so that state might gain up to some tenths of an eV by relaxing.", "The charge +3 is stable by only 0.03 eV, which is within this method's error, so it may not be stable at all. In such a compound of Ti, HSE06's gap may be too wide as well as too narrow, and the levels' depths err with it."], "on_the_method": {"known_error": "This sort of defect wasn't checked systematically, but donors' levels deeper than 0.1 eV were 0.3 eV from measured ones on average, and anion vacancies' 0.5 eV."}}, "run_times": {"this_property": ["Our DFT code, r²SCAN single point (14 atoms, 4×4×4 k-mesh): 5 s on 4 vCPUs (AMD EPYC).", "Our DFT code, HSE06 single point with band energies (14 atoms, 4×4×4 k-mesh, bands at 1 k-point): 31 s on 16 vCPUs (AMD EPYC).", "Our DFT code, r²SCAN single point with band energies (14 atoms, 5×5×5 k-mesh, bands at 4 k-points): 9 s on 4 vCPUs (AMD EPYC).", "Our DFT code, r²SCAN DFPT Γ-point phonons, permittivity and Born charges with their ground state (14 atoms, 4×4×4 k-mesh, further k-points of its own for the field's response): 22 s on 16 vCPUs (AMD EPYC).", "pydefect, finite-size charge corrections, 29 runs: 1 to 3 s each on 4 vCPUs (AMD EPYC), summing to 72 s.", "Its runs, timed or not, include those on the perfect crystal, and the semilocal search for the defect's structures."]}}